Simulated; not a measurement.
{"series": "the vacancy at site 101 in a stack of SiO₂ on Si(110), and in stacks of the same bonding, by the channel's share of Ge", "what_changes": "the channel's share of Ge", "about": "These values are gathered from the members' own records, and the series may have further members that aren't given here. A pair of members is compared in the methods that have both. The methods disagree on it if two put it in opposite orders, each by more than any stated margin, and it's otherwise too close to tell if one is within that margin. Signs are counted likewise. A percentage is null where the mean size is within the margin. Agreement between methods doesn't show that they're right.", "quantities": [{"quantity": "the level +1/0, in eV over the valence edge that each member names", "methods_and_checks": ["Plane-wave PAW DFT, with waves that fade out about a cutoff of 510 eV and end at 561, the one k-point (¼, ¼, ¼) and 0.01 eV of Gaussian smearing. The meta-GGA r²SCAN and the screened hybrid HSE06 each relaxed all the atoms, at a fixed lattice. Each cell is a periodic stack of 200 to 350 atoms or so, and a charge's images are corrected for in a model of layered dielectrics. Each charge has the lowest form that a search found near that site with the charge kept at the defect. Where a level lies outside the stack's gap, one of its charges is only metastable, and may lie several eV over a form that gives its carrier to the bands. A layer's band edges are calculated apart, in the same functional on a k-mesh, and lined up by the potential at its inner atoms. They are the bulk material's, and lack a thin layer's confinement, though a monolayer's are those of the lone sheet. A crystal's have r²SCAN's shift from spin–orbit coupling, which nothing else has, and a glass's lie in the tails of its bands. Against 10 measured levels of dangling bonds at Si and SiC under SiO₂, HSE06 was 0.58 eV off on average (28% of the gap). That failed our check, as it did no better between like cases than predicting no change. On Si its +1/0 levels were on average 0.31 eV too low (28%), and its 0/−1 levels 0.13 eV too high (12%). On SiC those of a C adatom over a second-layer C, which may not be the measured centre, were 2.01 eV too high (62%). Against 46 measured levels of main-group defects in bulk crystals, placed in the middle of such stacks' channels, HSE06 gave a value for 43, and was 0.13 eV off on average (7% of the gap). That missed our marks, but beat predicting no change between like cases. Against 24 measured levels of transition metals placed likewise, HSE06 was 0.18 eV off on average (13% of the gap). That passed our check. Against 9 measured levels in insulators, which are less surely assigned, HSE06 gave a value for 7, and was 0.54 eV off on average (8% of the insulator's calculated gap), mostly too low. That missed our marks, but beat predicting no change between like cases. Against 36 measured valence offsets at insulators, HSE06 was 0.73 eV off on average (36% of their size), mostly too low. That missed our marks, but beat predicting no change between like cases. HSE06's isotropic hyperfine couplings were a median of 22% from 9 measured ones. That missed our marks, but beat predicting no change between like cases."], "members": [{"member": "0%: a vacancy of Si, 2.9 Å into the Si from interface 1, Si(110) under SiO₂ (at Si101, which was bonded to four Si), from the valence edge of Si", "note": "In r²SCAN charge +1 lies 0.11 eV lower, by its relaxation alone, once the defect has moved to a site nearby, which isn't counted here. In r²SCAN charge −2 lies 0.19 eV lower, by its relaxation alone, once the defect has moved to a site nearby, which isn't counted here.", "HSE06": -0.04}, {"member": "25%: a vacancy of Ge, 2.9 Å into the Si₀.₇₅Ge₀.₂₅ from interface 1, strained Si₀.₇₅Ge₀.₂₅(110) under SiO₂ (at Ge101, which was bonded to three Si and one Ge), from the valence edge of Si₀.₇₅Ge₀.₂₅", "note": "In HSE06's charge +2 and −3 every held start rebonded, so that the defect left the site at which it was made, or spread into the glass. A level to a charge that stayed includes that rearrangement, which needn't be undone when the carrier returns. In HSE06 charge +1 lies 0.11 eV lower, by its relaxation alone, once the defect has moved to a site nearby, which isn't counted here. A cell of twice the area moves HSE06's energy of charge 0 by -0.17 eV, so the values aren't converged to better than that.", "HSE06": -0.25, "HISS": -0.05, "TASK": -0.42, "r²SCAN": -0.31}]}, {"quantity": "the level 0/−1, in eV over the valence edge that each member names", "methods_and_checks": ["Plane-wave PAW DFT, with waves that fade out about a cutoff of 510 eV and end at 561, the one k-point (¼, ¼, ¼) and 0.01 eV of Gaussian smearing. The meta-GGA r²SCAN and the screened hybrid HSE06 each relaxed all the atoms, at a fixed lattice. Each cell is a periodic stack of 200 to 350 atoms or so, and a charge's images are corrected for in a model of layered dielectrics. Each charge has the lowest form that a search found near that site with the charge kept at the defect. Where a level lies outside the stack's gap, one of its charges is only metastable, and may lie several eV over a form that gives its carrier to the bands. A layer's band edges are calculated apart, in the same functional on a k-mesh, and lined up by the potential at its inner atoms. They are the bulk material's, and lack a thin layer's confinement, though a monolayer's are those of the lone sheet. A crystal's have r²SCAN's shift from spin–orbit coupling, which nothing else has, and a glass's lie in the tails of its bands. Against 10 measured levels of dangling bonds at Si and SiC under SiO₂, HSE06 was 0.58 eV off on average (28% of the gap). That failed our check, as it did no better between like cases than predicting no change. On Si its +1/0 levels were on average 0.31 eV too low (28%), and its 0/−1 levels 0.13 eV too high (12%). On SiC those of a C adatom over a second-layer C, which may not be the measured centre, were 2.01 eV too high (62%). Against 46 measured levels of main-group defects in bulk crystals, placed in the middle of such stacks' channels, HSE06 gave a value for 43, and was 0.13 eV off on average (7% of the gap). That missed our marks, but beat predicting no change between like cases. Against 24 measured levels of transition metals placed likewise, HSE06 was 0.18 eV off on average (13% of the gap). That passed our check. Against 9 measured levels in insulators, which are less surely assigned, HSE06 gave a value for 7, and was 0.54 eV off on average (8% of the insulator's calculated gap), mostly too low. That missed our marks, but beat predicting no change between like cases. Against 36 measured valence offsets at insulators, HSE06 was 0.73 eV off on average (36% of their size), mostly too low. That missed our marks, but beat predicting no change between like cases. HSE06's isotropic hyperfine couplings were a median of 22% from 9 measured ones. That missed our marks, but beat predicting no change between like cases."], "members": [{"member": "0%: a vacancy of Si, 2.9 Å into the Si from interface 1, Si(110) under SiO₂ (at Si101, which was bonded to four Si), from the valence edge of Si", "note": "In r²SCAN charge +1 lies 0.11 eV lower, by its relaxation alone, once the defect has moved to a site nearby, which isn't counted here. In r²SCAN charge −2 lies 0.19 eV lower, by its relaxation alone, once the defect has moved to a site nearby, which isn't counted here."}, {"member": "25%: a vacancy of Ge, 2.9 Å into the Si₀.₇₅Ge₀.₂₅ from interface 1, strained Si₀.₇₅Ge₀.₂₅(110) under SiO₂ (at Ge101, which was bonded to three Si and one Ge), from the valence edge of Si₀.₇₅Ge₀.₂₅", "note": "In HSE06's charge +2 and −3 every held start rebonded, so that the defect left the site at which it was made, or spread into the glass. A level to a charge that stayed includes that rearrangement, which needn't be undone when the carrier returns. In HSE06 charge +1 lies 0.11 eV lower, by its relaxation alone, once the defect has moved to a site nearby, which isn't counted here. A cell of twice the area moves HSE06's energy of charge 0 by -0.17 eV, so the values aren't converged to better than that.", "HISS": 0.69, "TASK": 0.39, "r²SCAN": 0.3}]}, {"quantity": "the level −1/−2, in eV over the valence edge that each member names", "methods_and_checks": ["Plane-wave PAW DFT, with waves that fade out about a cutoff of 510 eV and end at 561, the one k-point (¼, ¼, ¼) and 0.01 eV of Gaussian smearing. The meta-GGA r²SCAN and the screened hybrid HSE06 each relaxed all the atoms, at a fixed lattice. Each cell is a periodic stack of 200 to 350 atoms or so, and a charge's images are corrected for in a model of layered dielectrics. Each charge has the lowest form that a search found near that site with the charge kept at the defect. Where a level lies outside the stack's gap, one of its charges is only metastable, and may lie several eV over a form that gives its carrier to the bands. A layer's band edges are calculated apart, in the same functional on a k-mesh, and lined up by the potential at its inner atoms. They are the bulk material's, and lack a thin layer's confinement, though a monolayer's are those of the lone sheet. A crystal's have r²SCAN's shift from spin–orbit coupling, which nothing else has, and a glass's lie in the tails of its bands. Against 10 measured levels of dangling bonds at Si and SiC under SiO₂, HSE06 was 0.58 eV off on average (28% of the gap). That failed our check, as it did no better between like cases than predicting no change. On Si its +1/0 levels were on average 0.31 eV too low (28%), and its 0/−1 levels 0.13 eV too high (12%). On SiC those of a C adatom over a second-layer C, which may not be the measured centre, were 2.01 eV too high (62%). Against 46 measured levels of main-group defects in bulk crystals, placed in the middle of such stacks' channels, HSE06 gave a value for 43, and was 0.13 eV off on average (7% of the gap). That missed our marks, but beat predicting no change between like cases. Against 24 measured levels of transition metals placed likewise, HSE06 was 0.18 eV off on average (13% of the gap). That passed our check. Against 9 measured levels in insulators, which are less surely assigned, HSE06 gave a value for 7, and was 0.54 eV off on average (8% of the insulator's calculated gap), mostly too low. That missed our marks, but beat predicting no change between like cases. Against 36 measured valence offsets at insulators, HSE06 was 0.73 eV off on average (36% of their size), mostly too low. That missed our marks, but beat predicting no change between like cases. HSE06's isotropic hyperfine couplings were a median of 22% from 9 measured ones. That missed our marks, but beat predicting no change between like cases."], "members": [{"member": "0%: a vacancy of Si, 2.9 Å into the Si from interface 1, Si(110) under SiO₂ (at Si101, which was bonded to four Si), from the valence edge of Si", "note": "In r²SCAN charge +1 lies 0.11 eV lower, by its relaxation alone, once the defect has moved to a site nearby, which isn't counted here. In r²SCAN charge −2 lies 0.19 eV lower, by its relaxation alone, once the defect has moved to a site nearby, which isn't counted here.", "HSE06": 1.04, "HISS": 1.44, "TASK": 0.9, "r²SCAN": 0.8}, {"member": "25%: a vacancy of Ge, 2.9 Å into the Si₀.₇₅Ge₀.₂₅ from interface 1, strained Si₀.₇₅Ge₀.₂₅(110) under SiO₂ (at Ge101, which was bonded to three Si and one Ge), from the valence edge of Si₀.₇₅Ge₀.₂₅", "note": "In HSE06's charge +2 and −3 every held start rebonded, so that the defect left the site at which it was made, or spread into the glass. A level to a charge that stayed includes that rearrangement, which needn't be undone when the carrier returns. In HSE06 charge +1 lies 0.11 eV lower, by its relaxation alone, once the defect has moved to a site nearby, which isn't counted here. A cell of twice the area moves HSE06's energy of charge 0 by -0.17 eV, so the values aren't converged to better than that.", "HSE06": 0.81, "HISS": 1.16, "TASK": 0.77, "r²SCAN": 0.59}], "agreement": {"margin": 0.05, "HISS against HSE06": {"on_each_member's_sign": {"agree": 2, "disagree": 0}, "on_each_pair's_order": {"agree": 1, "disagree": 0}, "mean_difference": 0.375, "mean_absolute_difference_as_percent_of_the_mean_size": 40.5, "mean_absolute_difference_in_changes_between_members_as_percent_of_their_mean_size": 21.7}, "TASK against HSE06": {"on_each_member's_sign": {"agree": 2, "disagree": 0}, "on_each_pair's_order": {"agree": 1, "disagree": 0}, "mean_difference": -0.09, "mean_absolute_difference_as_percent_of_the_mean_size": 9.7, "mean_absolute_difference_in_changes_between_members_as_percent_of_their_mean_size": 43.5}, "r²SCAN against HSE06": {"on_each_member's_sign": {"agree": 2, "disagree": 0}, "on_each_pair's_order": {"agree": 1, "disagree": 0}, "mean_difference": -0.23, "mean_absolute_difference_as_percent_of_the_mean_size": 24.9, "mean_absolute_difference_in_changes_between_members_as_percent_of_their_mean_size": 8.7}}}, {"quantity": "the formation energy of charge +1, in eV, with atoms exchanged with their elements and the Fermi level at the valence edge that each member names", "methods_and_checks": ["Plane-wave PAW DFT, with waves that fade out about a cutoff of 510 eV and end at 561, the one k-point (¼, ¼, ¼) and 0.01 eV of Gaussian smearing. The meta-GGA r²SCAN and the screened hybrid HSE06 each relaxed all the atoms, at a fixed lattice. Each cell is a periodic stack of 200 to 350 atoms or so, and a charge's images are corrected for in a model of layered dielectrics. Each charge has the lowest form that a search found near that site with the charge kept at the defect. Where a level lies outside the stack's gap, one of its charges is only metastable, and may lie several eV over a form that gives its carrier to the bands. A layer's band edges are calculated apart, in the same functional on a k-mesh, and lined up by the potential at its inner atoms. They are the bulk material's, and lack a thin layer's confinement, though a monolayer's are those of the lone sheet. A crystal's have r²SCAN's shift from spin–orbit coupling, which nothing else has, and a glass's lie in the tails of its bands. Against 10 measured levels of dangling bonds at Si and SiC under SiO₂, HSE06 was 0.58 eV off on average (28% of the gap). That failed our check, as it did no better between like cases than predicting no change. On Si its +1/0 levels were on average 0.31 eV too low (28%), and its 0/−1 levels 0.13 eV too high (12%). On SiC those of a C adatom over a second-layer C, which may not be the measured centre, were 2.01 eV too high (62%). Against 46 measured levels of main-group defects in bulk crystals, placed in the middle of such stacks' channels, HSE06 gave a value for 43, and was 0.13 eV off on average (7% of the gap). That missed our marks, but beat predicting no change between like cases. Against 24 measured levels of transition metals placed likewise, HSE06 was 0.18 eV off on average (13% of the gap). That passed our check. Against 9 measured levels in insulators, which are less surely assigned, HSE06 gave a value for 7, and was 0.54 eV off on average (8% of the insulator's calculated gap), mostly too low. That missed our marks, but beat predicting no change between like cases. Against 36 measured valence offsets at insulators, HSE06 was 0.73 eV off on average (36% of their size), mostly too low. That missed our marks, but beat predicting no change between like cases. HSE06's isotropic hyperfine couplings were a median of 22% from 9 measured ones. That missed our marks, but beat predicting no change between like cases."], "members": [{"member": "0%: a vacancy of Si, 2.9 Å into the Si from interface 1, Si(110) under SiO₂ (at Si101, which was bonded to four Si), from the valence edge of Si", "note": "In r²SCAN charge +1 lies 0.11 eV lower, by its relaxation alone, once the defect has moved to a site nearby, which isn't counted here. In r²SCAN charge −2 lies 0.19 eV lower, by its relaxation alone, once the defect has moved to a site nearby, which isn't counted here.", "HSE06": 3.81, "HISS": 4.02, "r²SCAN": 3.78}, {"member": "25%: a vacancy of Ge, 2.9 Å into the Si₀.₇₅Ge₀.₂₅ from interface 1, strained Si₀.₇₅Ge₀.₂₅(110) under SiO₂ (at Ge101, which was bonded to three Si and one Ge), from the valence edge of Si₀.₇₅Ge₀.₂₅", "note": "In HSE06's charge +2 and −3 every held start rebonded, so that the defect left the site at which it was made, or spread into the glass. A level to a charge that stayed includes that rearrangement, which needn't be undone when the carrier returns. In HSE06 charge +1 lies 0.11 eV lower, by its relaxation alone, once the defect has moved to a site nearby, which isn't counted here. A cell of twice the area moves HSE06's energy of charge 0 by -0.17 eV, so the values aren't converged to better than that.", "HSE06": 3.79, "HISS": 4.13, "r²SCAN": 3.76}], "agreement": {"margin": 0.05, "all methods": {"on_each_member's_sign": {"agree": 2, "disagree": 0}, "on_each_pair's_order": {"agree": 0, "disagree": 0, "too_close_to_tell": 1}}, "HISS against HSE06": {"on_each_member's_sign": {"agree": 2, "disagree": 0}, "on_each_pair's_order": {"agree": 0, "disagree": 0, "too_close_to_tell": 1}, "mean_difference": 0.275, "mean_absolute_difference_as_percent_of_the_mean_size": 7.2, "mean_absolute_difference_in_changes_between_members_as_percent_of_their_mean_size": null}, "r²SCAN against HSE06": {"on_each_member's_sign": {"agree": 2, "disagree": 0}, "on_each_pair's_order": {"agree": 0, "disagree": 0, "too_close_to_tell": 1}, "mean_difference": -0.03, "mean_absolute_difference_as_percent_of_the_mean_size": 0.8, "mean_absolute_difference_in_changes_between_members_as_percent_of_their_mean_size": null}}}, {"quantity": "the formation energy of charge 0, in eV, with atoms exchanged with their elements", "methods_and_checks": ["Plane-wave PAW DFT, with waves that fade out about a cutoff of 510 eV and end at 561, the one k-point (¼, ¼, ¼) and 0.01 eV of Gaussian smearing. The meta-GGA r²SCAN and the screened hybrid HSE06 each relaxed all the atoms, at a fixed lattice. Each cell is a periodic stack of 200 to 350 atoms or so, and a charge's images are corrected for in a model of layered dielectrics. Each charge has the lowest form that a search found near that site with the charge kept at the defect. Where a level lies outside the stack's gap, one of its charges is only metastable, and may lie several eV over a form that gives its carrier to the bands. A layer's band edges are calculated apart, in the same functional on a k-mesh, and lined up by the potential at its inner atoms. They are the bulk material's, and lack a thin layer's confinement, though a monolayer's are those of the lone sheet. A crystal's have r²SCAN's shift from spin–orbit coupling, which nothing else has, and a glass's lie in the tails of its bands. Against 10 measured levels of dangling bonds at Si and SiC under SiO₂, HSE06 was 0.58 eV off on average (28% of the gap). That failed our check, as it did no better between like cases than predicting no change. On Si its +1/0 levels were on average 0.31 eV too low (28%), and its 0/−1 levels 0.13 eV too high (12%). On SiC those of a C adatom over a second-layer C, which may not be the measured centre, were 2.01 eV too high (62%). Against 46 measured levels of main-group defects in bulk crystals, placed in the middle of such stacks' channels, HSE06 gave a value for 43, and was 0.13 eV off on average (7% of the gap). That missed our marks, but beat predicting no change between like cases. Against 24 measured levels of transition metals placed likewise, HSE06 was 0.18 eV off on average (13% of the gap). That passed our check. Against 9 measured levels in insulators, which are less surely assigned, HSE06 gave a value for 7, and was 0.54 eV off on average (8% of the insulator's calculated gap), mostly too low. That missed our marks, but beat predicting no change between like cases. Against 36 measured valence offsets at insulators, HSE06 was 0.73 eV off on average (36% of their size), mostly too low. That missed our marks, but beat predicting no change between like cases. HSE06's isotropic hyperfine couplings were a median of 22% from 9 measured ones. That missed our marks, but beat predicting no change between like cases."], "members": [{"member": "0%: a vacancy of Si, 2.9 Å into the Si from interface 1, Si(110) under SiO₂ (at Si101, which was bonded to four Si), from the valence edge of Si", "note": "In r²SCAN charge +1 lies 0.11 eV lower, by its relaxation alone, once the defect has moved to a site nearby, which isn't counted here. In r²SCAN charge −2 lies 0.19 eV lower, by its relaxation alone, once the defect has moved to a site nearby, which isn't counted here.", "HSE06": 3.77, "HISS": 4.18, "r²SCAN": 3.63}, {"member": "25%: a vacancy of Ge, 2.9 Å into the Si₀.₇₅Ge₀.₂₅ from interface 1, strained Si₀.₇₅Ge₀.₂₅(110) under SiO₂ (at Ge101, which was bonded to three Si and one Ge), from the valence edge of Si₀.₇₅Ge₀.₂₅", "note": "In HSE06's charge +2 and −3 every held start rebonded, so that the defect left the site at which it was made, or spread into the glass. A level to a charge that stayed includes that rearrangement, which needn't be undone when the carrier returns. In HSE06 charge +1 lies 0.11 eV lower, by its relaxation alone, once the defect has moved to a site nearby, which isn't counted here. A cell of twice the area moves HSE06's energy of charge 0 by -0.17 eV, so the values aren't converged to better than that.", "HSE06": 3.54, "HISS": 4.08, "r²SCAN": 3.45}], "agreement": {"margin": 0.05, "all methods": {"on_each_member's_sign": {"agree": 2, "disagree": 0}, "on_each_pair's_order": {"agree": 1, "disagree": 0}}, "HISS against HSE06": {"on_each_member's_sign": {"agree": 2, "disagree": 0}, "on_each_pair's_order": {"agree": 1, "disagree": 0}, "mean_difference": 0.475, "mean_absolute_difference_as_percent_of_the_mean_size": 13.0, "mean_absolute_difference_in_changes_between_members_as_percent_of_their_mean_size": 56.5}, "r²SCAN against HSE06": {"on_each_member's_sign": {"agree": 2, "disagree": 0}, "on_each_pair's_order": {"agree": 1, "disagree": 0}, "mean_difference": -0.115, "mean_absolute_difference_as_percent_of_the_mean_size": 3.1, "mean_absolute_difference_in_changes_between_members_as_percent_of_their_mean_size": 21.7}}}, {"quantity": "the formation energy of charge −1, in eV, with atoms exchanged with their elements and the Fermi level at the valence edge that each member names", "methods_and_checks": ["Plane-wave PAW DFT, with waves that fade out about a cutoff of 510 eV and end at 561, the one k-point (¼, ¼, ¼) and 0.01 eV of Gaussian smearing. The meta-GGA r²SCAN and the screened hybrid HSE06 each relaxed all the atoms, at a fixed lattice. Each cell is a periodic stack of 200 to 350 atoms or so, and a charge's images are corrected for in a model of layered dielectrics. Each charge has the lowest form that a search found near that site with the charge kept at the defect. Where a level lies outside the stack's gap, one of its charges is only metastable, and may lie several eV over a form that gives its carrier to the bands. A layer's band edges are calculated apart, in the same functional on a k-mesh, and lined up by the potential at its inner atoms. They are the bulk material's, and lack a thin layer's confinement, though a monolayer's are those of the lone sheet. A crystal's have r²SCAN's shift from spin–orbit coupling, which nothing else has, and a glass's lie in the tails of its bands. Against 10 measured levels of dangling bonds at Si and SiC under SiO₂, HSE06 was 0.58 eV off on average (28% of the gap). That failed our check, as it did no better between like cases than predicting no change. On Si its +1/0 levels were on average 0.31 eV too low (28%), and its 0/−1 levels 0.13 eV too high (12%). On SiC those of a C adatom over a second-layer C, which may not be the measured centre, were 2.01 eV too high (62%). Against 46 measured levels of main-group defects in bulk crystals, placed in the middle of such stacks' channels, HSE06 gave a value for 43, and was 0.13 eV off on average (7% of the gap). That missed our marks, but beat predicting no change between like cases. Against 24 measured levels of transition metals placed likewise, HSE06 was 0.18 eV off on average (13% of the gap). That passed our check. Against 9 measured levels in insulators, which are less surely assigned, HSE06 gave a value for 7, and was 0.54 eV off on average (8% of the insulator's calculated gap), mostly too low. That missed our marks, but beat predicting no change between like cases. Against 36 measured valence offsets at insulators, HSE06 was 0.73 eV off on average (36% of their size), mostly too low. That missed our marks, but beat predicting no change between like cases. HSE06's isotropic hyperfine couplings were a median of 22% from 9 measured ones. That missed our marks, but beat predicting no change between like cases."], "members": [{"member": "0%: a vacancy of Si, 2.9 Å into the Si from interface 1, Si(110) under SiO₂ (at Si101, which was bonded to four Si), from the valence edge of Si", "note": "In r²SCAN charge +1 lies 0.11 eV lower, by its relaxation alone, once the defect has moved to a site nearby, which isn't counted here. In r²SCAN charge −2 lies 0.19 eV lower, by its relaxation alone, once the defect has moved to a site nearby, which isn't counted here.", "HSE06": 4.45, "HISS": 5.13, "r²SCAN": 4.11}, {"member": "25%: a vacancy of Ge, 2.9 Å into the Si₀.₇₅Ge₀.₂₅ from interface 1, strained Si₀.₇₅Ge₀.₂₅(110) under SiO₂ (at Ge101, which was bonded to three Si and one Ge), from the valence edge of Si₀.₇₅Ge₀.₂₅", "note": "In HSE06's charge +2 and −3 every held start rebonded, so that the defect left the site at which it was made, or spread into the glass. A level to a charge that stayed includes that rearrangement, which needn't be undone when the carrier returns. In HSE06 charge +1 lies 0.11 eV lower, by its relaxation alone, once the defect has moved to a site nearby, which isn't counted here. A cell of twice the area moves HSE06's energy of charge 0 by -0.17 eV, so the values aren't converged to better than that.", "HSE06": 4.03, "HISS": 4.77, "r²SCAN": 3.74}], "agreement": {"margin": 0.05, "all methods": {"on_each_member's_sign": {"agree": 2, "disagree": 0}, "on_each_pair's_order": {"agree": 1, "disagree": 0}}, "HISS against HSE06": {"on_each_member's_sign": {"agree": 2, "disagree": 0}, "on_each_pair's_order": {"agree": 1, "disagree": 0}, "mean_difference": 0.71, "mean_absolute_difference_as_percent_of_the_mean_size": 16.7, "mean_absolute_difference_in_changes_between_members_as_percent_of_their_mean_size": 14.3}, "r²SCAN against HSE06": {"on_each_member's_sign": {"agree": 2, "disagree": 0}, "on_each_pair's_order": {"agree": 1, "disagree": 0}, "mean_difference": -0.315, "mean_absolute_difference_as_percent_of_the_mean_size": 7.4, "mean_absolute_difference_in_changes_between_members_as_percent_of_their_mean_size": 11.9}}}, {"quantity": "the formation energy of charge −2, in eV, with atoms exchanged with their elements and the Fermi level at the valence edge that each member names", "methods_and_checks": ["Plane-wave PAW DFT, with waves that fade out about a cutoff of 510 eV and end at 561, the one k-point (¼, ¼, ¼) and 0.01 eV of Gaussian smearing. The meta-GGA r²SCAN and the screened hybrid HSE06 each relaxed all the atoms, at a fixed lattice. Each cell is a periodic stack of 200 to 350 atoms or so, and a charge's images are corrected for in a model of layered dielectrics. Each charge has the lowest form that a search found near that site with the charge kept at the defect. Where a level lies outside the stack's gap, one of its charges is only metastable, and may lie several eV over a form that gives its carrier to the bands. A layer's band edges are calculated apart, in the same functional on a k-mesh, and lined up by the potential at its inner atoms. They are the bulk material's, and lack a thin layer's confinement, though a monolayer's are those of the lone sheet. A crystal's have r²SCAN's shift from spin–orbit coupling, which nothing else has, and a glass's lie in the tails of its bands. Against 10 measured levels of dangling bonds at Si and SiC under SiO₂, HSE06 was 0.58 eV off on average (28% of the gap). That failed our check, as it did no better between like cases than predicting no change. On Si its +1/0 levels were on average 0.31 eV too low (28%), and its 0/−1 levels 0.13 eV too high (12%). On SiC those of a C adatom over a second-layer C, which may not be the measured centre, were 2.01 eV too high (62%). Against 46 measured levels of main-group defects in bulk crystals, placed in the middle of such stacks' channels, HSE06 gave a value for 43, and was 0.13 eV off on average (7% of the gap). That missed our marks, but beat predicting no change between like cases. Against 24 measured levels of transition metals placed likewise, HSE06 was 0.18 eV off on average (13% of the gap). That passed our check. Against 9 measured levels in insulators, which are less surely assigned, HSE06 gave a value for 7, and was 0.54 eV off on average (8% of the insulator's calculated gap), mostly too low. That missed our marks, but beat predicting no change between like cases. Against 36 measured valence offsets at insulators, HSE06 was 0.73 eV off on average (36% of their size), mostly too low. That missed our marks, but beat predicting no change between like cases. HSE06's isotropic hyperfine couplings were a median of 22% from 9 measured ones. That missed our marks, but beat predicting no change between like cases."], "members": [{"member": "0%: a vacancy of Si, 2.9 Å into the Si from interface 1, Si(110) under SiO₂ (at Si101, which was bonded to four Si), from the valence edge of Si", "note": "In r²SCAN charge +1 lies 0.11 eV lower, by its relaxation alone, once the defect has moved to a site nearby, which isn't counted here. In r²SCAN charge −2 lies 0.19 eV lower, by its relaxation alone, once the defect has moved to a site nearby, which isn't counted here.", "HSE06": 5.49, "HISS": 6.56, "r²SCAN": 4.91}, {"member": "25%: a vacancy of Ge, 2.9 Å into the Si₀.₇₅Ge₀.₂₅ from interface 1, strained Si₀.₇₅Ge₀.₂₅(110) under SiO₂ (at Ge101, which was bonded to three Si and one Ge), from the valence edge of Si₀.₇₅Ge₀.₂₅", "note": "In HSE06's charge +2 and −3 every held start rebonded, so that the defect left the site at which it was made, or spread into the glass. A level to a charge that stayed includes that rearrangement, which needn't be undone when the carrier returns. In HSE06 charge +1 lies 0.11 eV lower, by its relaxation alone, once the defect has moved to a site nearby, which isn't counted here. A cell of twice the area moves HSE06's energy of charge 0 by -0.17 eV, so the values aren't converged to better than that.", "HSE06": 4.84, "HISS": 5.92, "r²SCAN": 4.34}], "agreement": {"margin": 0.05, "all methods": {"on_each_member's_sign": {"agree": 2, "disagree": 0}, "on_each_pair's_order": {"agree": 1, "disagree": 0}}, "HISS against HSE06": {"on_each_member's_sign": {"agree": 2, "disagree": 0}, "on_each_pair's_order": {"agree": 1, "disagree": 0}, "mean_difference": 1.07, "mean_absolute_difference_as_percent_of_the_mean_size": 20.8, "mean_absolute_difference_in_changes_between_members_as_percent_of_their_mean_size": 1.5}, "r²SCAN against HSE06": {"on_each_member's_sign": {"agree": 2, "disagree": 0}, "on_each_pair's_order": {"agree": 1, "disagree": 0}, "mean_absolute_difference_as_percent_of_the_mean_size": 10.5, "mean_absolute_difference_in_changes_between_members_as_percent_of_their_mean_size": 12.3}}}]}